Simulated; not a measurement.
{"subject": "Diffusion of one Cu adatom at a B step (with a triangular microfacet) of Ru(0001)", "series": ["Adatoms at a B step (with a triangular microfacet) of Ru(0001), in which the adatom changes", "Cu adatoms at a B step (with a triangular microfacet) of metals' close-packed faces, in which the substrate's metal changes"], "substrate": "The cell has Ru₁₀₈ and one adatom, in 8.07 × 19.12 Å at 90°, and is 24.6 Å high. It was cut from the hcp crystal (a = 2.691 Å in PBEsol, and r²SCAN+rVV10's c/a of 1.577), with close-packed rows along x, and its lowest 54 atoms are held. The slab is the vicinal (1 0 -1 8) face, whose straight steps have no kinks and lie only four or five rows apart. The clean slab was relaxed in each semilocal method, also from one random shake, which found nothing lower by over 0.02 eV. No other reconstruction was tried, whatever the real face does.", "method": {"PBEsol": "Plane-wave PAW in the DFT code, with a cutoff of 420 eV (the middle of a smooth one), 4 × 2 k-points shifted off Γ, Gaussian smearing of 0.15 eV extrapolated to zero, and a dipole correction. Sites and saddles were run without spin, unless a test of each found a lower magnetic state. Each site and saddle is converged to 0.03 eV/Å on DFT's own forces, and each saddle's DFT curvature along its path is negative or nearly zero, unless a doubt says otherwise. Forces had an SCF tolerance of 1e-6 eV an atom, which is looser than the default. Each energy had the default, and the program's search for lower electronic states. In a magnetic slab that search keeps the order of the slab's moments.", "r²SCAN+rVV10": "Converged in the same way at its own lattice constant (+0.2%), with a cutoff of 450 eV. Its points began at PBEsol's, and it had no search of its own for other sites or paths.", "RPBE": "Converged in the same way at its own lattice constant (+1.6%), with a cutoff of 420 eV. Its points began at PBEsol's, and it had no search of its own for other sites or paths.", "search": "The learned potential PET-MAD-S v1.6.0 and then PET-OMAD-S v1.0.0, corrected to this case's 37 PBEsol points, proposed the structures. From 17 unlike places it found 9 sites and traced 5 paths between sites, and 3 exchanges with one surface atom, of which DFT followed the lowest if it came within about 0.6 eV of the hops. Every energy here is DFT's, but which sites a saddle joins, and the stability of each point in other directions, rest on that corrected potential.", "left_out": "The energies have no zero-point or thermal part, and no spin–orbit coupling. The cell is neutral, and the surface has no defects but those named."}, "known_errors": ["Against 5 measured barriers along steps, r²SCAN+rVV10's median error is 35% (0.27 eV), and against 10 measured Ehrlich–Schwoebel barriers it is 0.15 eV (120% of their mean size), with 0.68 eV the worst. PBEsol's are 39% and 136%, and RPBE's 30% and 98%. Always guessing the median measured value would err by 18% and 0.05 eV (44%), so both miss our marks. It was noticed afterwards that one measured descent probably counts from a trap at the step's brink. Counted so, r²SCAN+rVV10's median error falls to 0.10 eV (85%), which still misses. Real steps have kinks, at which descent can be easier. On flat faces, mostly of metals, r²SCAN+rVV10's barriers have a median error of 26% against 87 measurements, which misses our mark of 20%.", "Against 26 measured adsorption energies of metal atoms, nearly all on metals, r²SCAN+rVV10's median error is 26% (0.53 eV; always guessing the measured median gives 15%), and it binds too strongly in 21. That misses our mark of 10%.", "A harder search from other starts, begun on another potential, was made for 7 random cases of this sort (1 slower one had not ended, and may do worse). It changed none of 27 barriers by over 0.03 eV, and 1 more had a value in only one of the searches. Rearranged structures are only met by chance, and it met one over 0.1 eV below the usual search's lowest in none of those cases.", "In 4 random cases at steps, one more layer with a finer k-mesh and more vacuum changed barriers by a mean of 0.02 eV (4% of their mean size) and at most 0.05 eV, and adsorption energies by a mean of 0.01 eV (1% or less of their mean size) and at most 0.01 eV. It changed one case's Ehrlich–Schwoebel barriers by more, from +0.09 to -0.06 eV by a hop, and from -0.07 to -0.16 by exchange. Wider terraces weren't tried. "], "meanings": "An adsorption energy is from the clean slab and the free atom, and is negative where the atom binds. The terrace's hop runs along the step, between the first and second rows behind the edge's own. A barrier for descending counts from the lowest site at the brink, or from the terrace's if the brink has none. An Ehrlich–Schwoebel barrier is the descent's saddle less that of the terrace's hop. In an exchange the adatom takes the place of an atom of the edge, and pushes it out to the step's foot. Exchange on the terrace and along the foot isn't covered, though on some (100) faces it is the terrace's easier move.", "doubts": ["Some of these results are doubtful; see the notes after them."], "energies_eV": {"barrier for hopping on the terrace": {"PBEsol": 0.133, "r²SCAN+rVV10": 0.13, "RPBE": 0.106}, "barrier for hopping along the step's foot": {"PBEsol": 0.502, "r²SCAN+rVV10": 0.481, "RPBE": 0.424}, "barrier for descending by a hop": {"PBEsol": 0.589, "r²SCAN+rVV10": 0.593, "RPBE": 0.472}, "Ehrlich–Schwoebel barrier, by a hop": {"PBEsol": 0.531, "r²SCAN+rVV10": 0.552, "RPBE": 0.427}, "barrier for descending by exchange": {"PBEsol": 1.197, "r²SCAN+rVV10": 1.039, "RPBE": 1.151}, "Ehrlich–Schwoebel barrier, by exchange": {"PBEsol": 1.14, "r²SCAN+rVV10": 0.998, "RPBE": 1.105}, "energy at the step's foot, from the terrace": {"PBEsol": -0.572, "r²SCAN+rVV10": -0.551, "RPBE": -0.408}, "adsorption energy at the step's foot": {"PBEsol": -4.158, "r²SCAN+rVV10": -4.159, "RPBE": -3.166}}, "agreement_between_methods": ["The barrier for hopping along the step's foot spans 0.078 eV among these 3 methods, or 17% of their mean size.", "The adsorption energy at the step's foot spans 0.993 eV among these 3 methods, or 26% of their mean size.", "Of descent by a hop and descent by exchange, descent by a hop is lower in PBEsol, r²SCAN+rVV10 and RPBE.", "They agree on the sign of each energy that more than one of them gives."], "rates_per_second": {"about": "At 25, 100, 250 and 400 °C, for crossing one copy of that saddle from the site that its barrier counts from, by transition-state theory with no tunnelling or recrossing. Every method takes PBEsol's prefactors, which treat the adatom alone, on a held slab, as a quantum harmonic oscillator. The prefactors haven't been checked against measurements, and an error of 0.1 eV in a barrier changes a rate 49-fold at 25 °C and 5.6-fold at 400 °C.", "hopping on the terrace": {"prefactor": "2.1e12, 2.1e12, 2.1e12, 2.1e12 (from vibrations of 2.6, 2.7 and 5.8 THz at the site, and 3.3 and 5.9 THz across the saddle)", "note": "The barrier is under 3 kT from 250 °C in PBEsol, r²SCAN+rVV10 and RPBE. The motion is then no longer by separate hops, and the rate is only a scale.", "PBEsol": "1.2e10, 3.3e10, 1.1e11, 2.1e11", "r²SCAN+rVV10": "1.3e10, 3.6e10, 1.2e11, 2.2e11", "RPBE": "3.3e10, 7.6e10, 2.0e11, 3.3e11", "fastest_over_slowest": "2.9, 2.3, 1.8, 1.6"}, "hopping along the step's foot": {"prefactor": "2.1e12, 2.1e12, 2.1e12, 2.1e12 (from vibrations of 2.4, 3.9 and 5.7 THz at the site, and 4.8 and 5.5 THz across the saddle)", "PBEsol": "6.7e3, 3.4e5, 3.0e7, 3.6e8", "r²SCAN+rVV10": "1.5e4, 6.6e5, 4.8e7, 5.2e8", "RPBE": "1.4e5, 3.9e6, 1.7e8, 1.4e9", "fastest_over_slowest": "21, 11, 5.6, 3.8"}, "descending by a hop": {"prefactor": "1.9e12, 1.9e12, 1.9e12, 1.9e12 (from vibrations of 2.3, 2.6 and 5.9 THz at the site, and 3.4 and 5.7 THz across the saddle)", "PBEsol": "2.1e2, 2.1e4, 4.0e6, 7.3e7", "r²SCAN+rVV10": "1.8e2, 1.8e4, 3.6e6, 6.8e7", "RPBE": "2.0e4, 7.9e5, 5.3e7, 5.5e8", "fastest_over_slowest": "1.1e2, 43, 15, 8.1"}, "descending by exchange": {"prefactor": "2.1e12, 2.1e12, 2.1e12, 2.1e12 (assumed to be that for hopping on the terrace, so these rates may be tenfold off or more)", "PBEsol": "1.2e-8, 1.4e-4, 6.1e0, 2.2e3", "r²SCAN+rVV10": "5.6e-6, 1.9e-2, 2.0e2, 3.4e4", "RPBE": "7.2e-8, 5.9e-4, 1.7e1, 5.0e3", "fastest_over_slowest": "4.7e2, 1.4e2, 33, 15"}}, "sites_and_saddles_in_PBEsol": {"terrace site": {"nearest_neighbours_A": "3 Ru at 2.49", "distance_beyond_the_edge's_row_A": -3.76, "height_over_the_edge's_row_A": 1.94, "most_displaced_atom_of_the_slab": "Ru, by 0.04 Å", "adatom's_Bader_charge_e": 0.06, "adatom's_Hirshfeld_moment_muB": 0.0, "change_in_the_work_function_eV": -0.19, "atoms_around_the_adatom_A": "Cu 0.00 0.00 0.00; Ru 0.00 1.97 -1.52; Ru -1.37 -0.38 -2.04; Ru 1.38 -0.38 -2.04; Ru -2.69 1.93 -1.53; Ru 2.69 1.93 -1.53; Ru 0.00 -2.62 -2.55; Ru 0.00 0.87 -3.86"}, "saddle on the terrace": {"energy_over_the_terrace_site_eV": 0.133, "nearest_neighbours_A": "1 Ru at 2.42, 1 Ru at 2.43", "distance_beyond_the_edge's_row_A": -3.34, "height_over_the_edge's_row_A": 1.99, "most_displaced_atom_of_the_slab": "Ru, by 0.05 Å", "adatom's_Bader_charge_e": 0.06, "adatom's_Hirshfeld_moment_muB": 0.0, "change_in_the_work_function_eV": -0.21, "adatom's_rough_share_of_the_motion_along_the_path": 0.99, "atoms_around_the_adatom_A": "Cu 0.00 0.00 0.00; Ru -0.64 -0.79 -2.20; Ru 0.76 1.59 -1.67; Ru -1.94 1.53 -1.65; Ru 2.06 -0.75 -2.15; Ru -0.61 3.71 -1.20; Ru -3.31 -0.75 -2.18; Ru 0.74 0.47 -4.00; Ru 0.74 -3.01 -2.69; Ru 3.43 1.54 -1.67"}, "site at the brink": {"energy_over_the_terrace_site_eV": 0.076, "nearest_neighbours_A": "2 Ru at 2.49, 1 Ru at 2.51", "distance_beyond_the_edge's_row_A": -1.52, "height_over_the_edge's_row_A": 1.97, "most_displaced_atom_of_the_slab": "Ru, by 0.03 Å", "adatom's_Bader_charge_e": 0.05, "adatom's_Hirshfeld_moment_muB": 0.0, "change_in_the_work_function_eV": -0.19, "atoms_around_the_adatom_A": "Cu 0.00 0.00 0.00; Ru -1.36 -0.26 -2.06; Ru 1.36 -0.26 -2.06; Ru 0.00 1.94 -1.60; Ru 0.00 -2.54 -2.56; Ru 2.69 1.91 -1.58; Ru -2.69 1.91 -1.58; Ru 0.00 0.95 -3.87"}, "saddle of the descent by a hop": {"energy_over_the_terrace_site_eV": 0.664, "nearest_neighbours_A": "2 Ru at 2.41", "distance_beyond_the_edge's_row_A": 1.12, "height_over_the_edge's_row_A": 1.64, "most_displaced_atom_of_the_slab": "Ru, by 0.07 Å", "adatom's_Bader_charge_e": 0.02, "adatom's_Hirshfeld_moment_muB": 0.0, "change_in_the_work_function_eV": -0.14, "adatom's_rough_share_of_the_motion_along_the_path": 0.99, "atoms_around_the_adatom_A": "Cu 0.00 0.00 0.00; Ru -1.41 -0.71 -1.83; Ru 1.41 -0.71 -1.83; Ru 0.00 0.62 -3.58; Ru 0.00 -2.88 -2.31; Ru -1.35 2.86 -3.16; Ru 1.35 2.86 -3.16; Ru -4.04 -0.73 -1.85"}, "saddle of the descent by exchange": {"energy_over_the_terrace_site_eV": 1.273, "nearest_neighbours_A": "1 Ru at 2.37, 1 Ru at 2.45, 1 Ru at 2.46", "distance_beyond_the_edge's_row_A": -0.6, "height_over_the_edge's_row_A": 1.1, "most_displaced_atom_of_the_slab": "Ru, by 1.47 Å, with its neighbours 1 Cu at 2.37, 1 Ru at 2.42, 1 Ru at 2.46, 1 Ru at 2.61 Å", "adatom's_Bader_charge_e": -0.02, "adatom's_Hirshfeld_moment_muB": 0.0, "change_in_the_work_function_eV": -0.02, "adatom's_rough_share_of_the_motion_along_the_path": 0.47, "atoms_around_the_adatom_A": "Cu 0.00 0.00 0.00; Ru 0.10 2.27 -0.68; Ru -1.40 -1.43 -1.41; Ru 1.43 -1.43 -1.41; Ru -2.61 0.85 -0.91; Ru 2.63 0.88 -0.92; Ru 0.02 -0.11 -3.23; Ru -1.31 2.17 -2.69; Ru 1.37 2.18 -2.73; Ru 0.02 -3.64 -1.93; Ru -2.65 -0.12 -3.22"}, "site at the step's foot": {"energy_over_the_terrace_site_eV": -0.572, "nearest_neighbours_A": "1 Ru at 2.46, 2 Ru at 2.61, 2 Ru at 2.65", "distance_beyond_the_edge's_row_A": 2.3, "height_over_the_edge's_row_A": -0.04, "most_displaced_atom_of_the_slab": "Ru, by 0.07 Å", "adatom's_Bader_charge_e": 0.03, "adatom's_Hirshfeld_moment_muB": 0.0, "change_in_the_work_function_eV": -0.02, "atoms_around_the_adatom_A": "Cu 0.00 0.00 0.00; Ru 0.00 -0.93 -2.28; Ru 1.35 1.35 -1.77; Ru -1.36 1.35 -1.77; Ru 1.35 -2.24 -0.46; Ru -1.35 -2.24 -0.46; Ru 2.69 -0.90 -2.22; Ru -2.70 -0.90 -2.22; Ru 0.00 3.64 -1.29; Ru 0.00 1.07 -3.97"}, "saddle along the step's foot": {"energy_over_the_terrace_site_eV": -0.07, "nearest_neighbours_A": "1 Ru at 2.39, 1 Ru at 2.42, 2 Ru at 2.78", "distance_beyond_the_edge's_row_A": 2.31, "height_over_the_edge's_row_A": 0.05, "most_displaced_atom_of_the_slab": "Ru, by 0.13 Å", "adatom's_Bader_charge_e": 0.08, "adatom's_Hirshfeld_moment_muB": 0.0, "change_in_the_work_function_eV": -0.05, "adatom's_rough_share_of_the_motion_along_the_path": 0.98, "atoms_around_the_adatom_A": "Cu 0.00 0.00 0.00; Ru 0.00 1.42 -1.93; Ru 0.00 -2.36 -0.53; Ru 1.34 -0.89 -2.27; Ru -1.35 -0.89 -2.27; Ru 2.68 1.35 -1.87; Ru -2.68 1.35 -1.87; Ru 2.68 -2.26 -0.54; Ru -2.68 -2.26 -0.54; Ru 1.34 3.66 -1.39; Ru -1.34 3.66 -1.39"}}, "clean_surface": {"work_function_eV": {"PBEsol": 4.85, "r²SCAN+rVV10": 4.81, "RPBE": 4.54}, "largest_Hirshfeld_moment_of_an_atom_muB": {"PBEsol": 0.0, "r²SCAN+rVV10": 0.88, "RPBE": 0.0}}, "free_atom": {"moment_muB": {"PBEsol": 1.0, "r²SCAN+rVV10": 1.0, "RPBE": 1.0}}, "notes_on_the_results": {"doubts": ["For the saddle of the descent by exchange, the program warned in r²SCAN+rVV10 that a lower magnetic order may exist.", "For the saddle of the descent by a hop and saddle of the descent by exchange, the program warned in r²SCAN+rVV10 that it couldn't confirm the electronic state as the lowest.", "The clean slab is magnetic in r²SCAN+rVV10 (up to 0.88 μB on an atom), but not in PBEsol and RPBE. That magnetism may be an error of the functional, which its values then carry."]}, "run_times": ["r²SCAN+rVV10 relaxation of a bulk metal in the DFT code (2 atoms): 12 s on 8 vCPUs (AMD EPYC).", "r²SCAN+rVV10 relaxation of a clean slab (108 atoms): 201 s on one H100.", "PBEsol relaxation of a bulk metal in the DFT code (2 atoms): 8 s on 8 vCPUs (AMD EPYC).", "PBEsol relaxation of a clean slab, 2 runs (108 atoms): 13 to 35 s each on one H100.", "search for sites and paths on the learned potential PET-MAD-S v1.6.0 (109 atoms): 377 s on 8 vCPUs (AMD EPYC).", "PBEsol single points that steer the search in the DFT code, 6 runs (109 atoms): 13 to 23 s each on one H100.", "search for sites and paths on the learned potential PET-OMAD-S v1.0.0, corrected to the DFT points so far, 4 runs (109 atoms): 181 to 346 s each on 8 vCPUs (AMD EPYC, Intel Xeon).", "PBEsol points that settle a minimum, and its search for lower states, in the DFT code, 3 runs (109 atoms): 44 to 55 s each on one H100.", "PBEsol points that settle a saddle, and its search for lower states, in the DFT code, 4 runs (109 atoms): 42 to 52 s each on one H100.", "PBEsol single point of a clean slab, with the search for lower states, in the DFT code (108 atoms): 27 s on one H100.", "PBEsol states of a free atom in the DFT code (1 atoms): 11 s on 8 vCPUs (AMD EPYC).", "PBEsol single points for the adatom's vibrations in the DFT code, 6 runs (109 atoms): 24 to 30 s each on one H100.", "r²SCAN+rVV10 single point of a clean slab, with the search for lower states, in the DFT code (108 atoms): 150 s on one H100.", "r²SCAN+rVV10 states of a free atom in the DFT code (1 atoms): 31 s on 8 vCPUs (AMD EPYC).", "r²SCAN+rVV10 points that settle a minimum, and its search for lower states, in the DFT code, 3 runs (109 atoms): 171 to 219 s each on one H100.", "r²SCAN+rVV10 points that settle a saddle, and its search for lower states, in the DFT code, 4 runs (109 atoms): 173 to 281 s each on one H100.", "RPBE relaxation of a bulk metal in the DFT code (2 atoms): 8 s on 8 vCPUs (AMD EPYC).", "RPBE relaxation of a clean slab, 2 runs (108 atoms): 15 to 30 s each on one H100.", "RPBE single point of a clean slab, with the search for lower states, in the DFT code (108 atoms): 28 s on one H100.", "RPBE states of a free atom in the DFT code (1 atoms): 11 s on 8 vCPUs (AMD EPYC).", "RPBE points that settle a minimum, and its search for lower states, in the DFT code, 3 runs (109 atoms): 42 to 55 s each on one H100.", "RPBE points that settle a saddle, and its search for lower states, in the DFT code, 4 runs (109 atoms): 37 to 72 s each on one H100."]}